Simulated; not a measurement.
{"formula": "MoSeS", "space_group": "P-3m1", "property": "point defect", "of": {"defect": "Se on Mo's site"}, "method": {"name": "DD-RSH-CAM supercell at one k-point, with the atoms held where r²SCAN+rVV10 left them after a search in PBEsol, and corrected for its size", "program": "VASP 6.6.1, with our DFT code for the band gap and the permittivities, and pydefect 0.10.1 for the correction"}, "notes": ["Charges from +2 to −2 were calculated, in a supercell of 54 atoms whose images lie 9.7 Å apart. There, at one mean-value k-point, away from Γ, VASP relaxed 20 defect structures with PBEsol, and then, with r²SCAN+rVV10, the best at each charge that the defect held. A relaxation stops, often at its first step in the second functional, once it is predicted to gain under 4 meV more in the first or 8 meV in the second, and that gain is counted. One that runs out of steps may have up to 50 meV left. The size correction (after Kumagai and Oba) uses a static permittivity of 6.3 to 15.8 by axis.", "VASP then ran DD-RSH-CAM on four of the defect's structures and on the perfect cell, with the atoms held. Those are the states that were stable in r²SCAN or might become so, and the hybrid hasn't tested any other charge. The valence-band top is the perfect cell's highest level, moved by r²SCAN's step from its k-point to the true top, and the gap of 1.2 eV is DD-RSH-CAM's by our DFT code. DD-RSH-CAM's share of exact exchange falls from 100% at short range to 8% at long range, which is the inverse of the crystal's electronic permittivity, and is half way between at 0.4 Å. Where a band edge is made of d levels whose shell isn't full, DD-RSH-CAM's gap can be far too wide: by 1 to 3 eV in the monoxides from MnO to NiO (Liu et al., 2020, J. Phys.: Condens. Matter 32, 015502). In our tests it is 0.7 eV too wide in TiO₂, whose shell is empty, and in LiCoO₂, whose cobalt has no moment, it is 6.5 eV where HSE06 gives 4.2.", "Only the nearest neighbours are listed, so longer bonds may be left out."], "caution": "The crystal's structure or ground state is in some doubt; see the notes after the results.", "structure": {"cell": {"a": 3.238, "c": 12.775}, "sites": [["Mo", "2d", "1/3", "2/3", 0.2401], ["Se", "2d", "1/3", "2/3", 0.6276], ["S", "2d", "1/3", "2/3", 0.8791]], "relaxed_in": "r²SCAN+rVV10", "starting_structure": "a calculated one from the Open Quantum Materials Database"}, "values": {"host_band_gap_eV": 1.24, "stable_charges": [0, -1], "transition_levels": [{"charges": "0/-1", "above_valence_band_eV": 0.66, "below_conduction_band_eV": 0.58}]}, "ground_state": {"method": "r²SCAN+rVV10", "program": "our DFT code", "energy_above_hull_meV_per_atom": 10, "magnetic_order": "none"}, "notes_on_the_results": {"notes": ["As the Fermi level rises through the gap, the defect's charge goes from 0 to −1. (0/−1) lies 0.66 eV above the valence-band top and 0.58 eV below the conduction-band bottom. No positive state was found to be stable in the gap (though the crossing (+1/0) lies only 0.05 eV inside the valence band).", "Counting from the valence-band top, the study from r²SCAN+rVV10's energies, in HSE06's gap of 1.3 eV, has (0/−1) at 0.65 eV; (−1/−2) at 1.19 eV. That puts (0/−1) 0.62 eV and (−1/−2) 0.07 eV below HSE06's conduction-band bottom.", "At a charge of 0, it has 3 S at 2.37 to 2.86 Å, 2 Se at 2.52 Å and 2 Mo at 2.72 Å, where Mo had 3 S at 2.41 Å and 3 Se at 2.52 Å (of which 1 Se is now 3.34 Å away), and lies 0.7 Å off the site. At a charge of −1, with one unpaired electron and 62% of the atoms' spin on two Mo, it has 2 S at 2.37 Å, 2 Se at 2.55 Å and 2 Mo at 2.73 Å, where Mo had 3 S at 2.41 Å and 3 Se at 2.52 Å (of which 1 Se is now 3.25 Å away and 1 S is now 2.92 Å away), and lies 0.7 Å off the site.", "The remaining notes are on the crystal's structure and ground state.", "At its size, the gap in r²SCAN+rVV10 is typically 20 to 40% too narrow, by our tests, and can be under half the real one."], "on_the_method": {"known_error": "This sort of defect wasn't checked systematically, but donors' levels deeper than 0.1 eV were 0.4 eV from measured ones on average, and anion vacancies' 0.2 eV."}}, "run_times": {"this_property": ["Our DFT code, r²SCAN DFPT permittivity and Born charges with their ground state (6 atoms, 225 k-points, further k-points of its own for the field's response): 11 s on 16 vCPUs (AMD EPYC).", "Our DFT code, RPA@r²SCAN dielectric matrix at one q-point with its ground state (6 atoms, 9 k-points, 1,041 empty bands, 150 eV screening cutoff): 19 s on 16 vCPUs (Intel Xeon).", "Our DFT code, DD-RSH-CAM single point, 2 runs (6 atoms, 225 k-points): 33 to 36 s each on 16 vCPUs (AMD EPYC).", "Our DFT code, DD-RSH-CAM's screened stand-in single point with band energies (6 atoms, 225 k-points, bands at 1 k-point): 36 s on 16 vCPUs (AMD EPYC).", "Our DFT code, r²SCAN single point, 2 runs (6 atoms): 5 s (98 k-points) and 9 s (432 k-points) on 4 vCPUs.", "Our DFT code, r²SCAN single point with band energies, 3 runs (6 atoms, 225 k-points): from 5 s (bands at 21 k-points) to 13 s (bands at 179 k-points) on 4 vCPUs (AMD EPYC), summing to 26 s.", "Our DFT code, HSE06 single point with band energies (6 atoms, 225 k-points, bands at 1 k-point): 59 s on 16 vCPUs (AMD EPYC).", "Our DFT code, HSE06 single point (6 atoms, 225 k-points): 38 s on 16 vCPUs (AMD EPYC).", "Our DFT code, r²SCAN single point with band energies (6 atoms, 225 k-points, bands at 4 k-points): 6 s on 4 vCPUs (AMD EPYC).", "Our DFT code, r²SCAN DFPT Γ-point phonons, permittivity and Born charges with their ground state (6 atoms, 225 k-points, further k-points of its own for the field's response): 25 s on 16 vCPUs (AMD EPYC).", "pydefect, finite-size charge corrections, 23 runs: 2 to 3 s each on 4 vCPUs, summing to 47 s.", "Its runs, timed or not, include those on the perfect crystal, and the semilocal search for the defect's structures."]}}